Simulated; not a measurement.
{"formula": "Ba2U2O7", "space_group": "Imma", "property": "orbital make-up of the electronic states", "method": {"name": "r²SCAN+U (U = 1 eV on uranium), with Löwdin's projections of the states", "program": "dft", "known_error": "We haven't tested it with a U on an f shell, and without a U another choice of orbitals often changes a share by 10 to 60% of itself, and typically moves a centre by 0.1 eV, or by 0.3 for an early metal's d and 0.7 for a metal's p."}, "notes": ["The DFT code projects the states on free atoms' orbitals, made orthogonal by Löwdin's method, and our own script averages over energy, so counts and shares are approximate.", "A shell's centre is the mean energy of the middle 80% of its filled states, over all its element's atoms, and its marks are the means around their 10% and 90% points. Its count includes its share of the bonds, so a formally empty shell has one too.", "What a shell has below the lowest energy that is counted, as in the 2s bands of N, O and F, is left out, so its count can be short.", "Energies are from the valence-band top, and states are counted down to −12 eV, or −17 for Ba 5p. A shell may have gaps between its marks, so its centre is a mean and needn't be a level. Weight in a distant band can pull a mark far out, and the centre too.", "The U lowers the filled states of the shell that it acts on and raises the empty ones, so these figures depend on its size.", "In reality the 5f states of U are much changed by spin–orbit coupling and by correlation, which are left out, so their figures are only a rough guide.", "The shares of the highest filled and the lowest empty state are means over any states that are degenerate with them. Those within 0.3 eV can differ, since a flatter band nearby can outweigh that state.", "The rest of the states lies in shells that aren't named, such as most elements' outer s, or in no orbital, as between the atoms. Most metals' empty p shells aren't projected on, so their neighbours' counts and shares take in part of that weight.", "The empty d shell of Ba is projected on for the shares, and not for the counts.", "The d shells of Ba and U are wide enough to take in part of the neighbours' states, so their weight in the filled states can be too high.", "These states are calculated without spin–orbit coupling, which would split Ba 5p.", "The remaining notes are on the crystal's structure and ground state.", "The ground state's moments on uranium are the spins alone, without the orbital moments that spin–orbit coupling brings. The real moments on uranium, and their order, may be quite different, or they may vanish.", "In our tests on UO₂, CeO₂ and CeF₃, the gap in r²SCAN+U was about 1 to 3 eV too narrow (against the measured gaps in Chen and Kaltsoyannis, J. Phys. Chem. C 126, 11426, 2022; Lukens et al., Chemical Science, 2023; and Itoh et al., Journal of Luminescence, 2009).", "With spin–orbit coupling a gap in r²SCAN+U is usually too narrow, so it needn't be nearer the real one than the gap without.", "r²SCAN+U can choose the wrong magnetic order, or give one to a crystal that really has none."], "caution": "The crystal's structure or ground state is in some doubt; see the notes after the results.", "structure": {"cell": {"a": 8.188, "b": 11.339, "c": 8.224}, "sites": [["Ba", "4a", 0, 0, 0], ["Ba", "4c", 0.25, 0.25, 0.25], ["U", "4b", 0, 0, 0.5], ["U", "4d", 0.25, 0.25, 0.75], ["O", "4e", 0, 0.25, 0.8391], ["O", "8h", 0, 0.0933, 0.2844], ["O", "16j", 0.2046, 0.119, 0.567]], "relaxed_in": "r²SCAN+U (U = 1 eV on uranium)", "starting_structure": "a calculated one from the Materials Project"}, "values": {"filled_shells": {"Ba 5p": {"electrons_per_atom": 5.9, "centre_eV": -11.76, "lower_mark_eV": -12.1, "upper_mark_eV": -10.8}, "U 6d": {"electrons_per_atom": 1.6, "centre_eV": -3.96, "lower_mark_eV": -4.8, "upper_mark_eV": -2.8}, "U 5f": {"electrons_per_atom": 2.6, "centre_eV": -1.63, "lower_mark_eV": -3.5, "upper_mark_eV": 0.0}, "O 2p": {"electrons_per_atom": 4.8, "centre_eV": -2.95, "lower_mark_eV": -4.4, "upper_mark_eV": -1.7}}, "shares_within_0.3_eV_of_the_valence_band_top_percent": {"U 5f": 99, "O 2p": 1}, "shares_within_0.3_eV_of_the_conduction_band_bottom_percent": {"U 5f": 91, "O 2p": 4, "Ba 5d": 1, "U 6d": 1, "the rest": 3}, "shares_of_the_highest_filled_state_percent": {"U 5f": 98, "O 2p": 2}, "shares_of_the_lowest_empty_state_percent": {"U 5f": 91, "O 2p": 4, "the rest": 5}}, "ground_state": {"method": "r²SCAN+U", "program": "dft", "energy_above_hull_meV_per_atom": 0, "magnetic_order": "ferrimagnetic", "kind_of_order_is_decided_in_this_method": false}, "notes_on_the_results": {"notes": ["The highest energy at which Ba 5p holds most of the states is −11.09 eV, and the next band begins 6.00 eV above that.", "The remaining notes are on the crystal's structure and ground state.", "The magnetic order is undecided, since the lowest states are too close to rank with confidence. Its opposed U moments are equal, as in an antiferromagnet, and it counts as ferrimagnetic only because no symmetry relates their sites.", "The electrons with a U may settle in several states, and this is the lowest that a search found in this cell."]}, "run_times": {"this_property": ["r²SCAN+U single point with density of states, 2 runs (22 atoms, 5×5×5 k-mesh, 10×10×10 k-mesh for the density of states, spin-polarised): 2.5 min each on 16 vCPUs (AMD EPYC).", "Of these, the runs added for the analysis of the shells (methods run: r²SCAN+U) used 40 vCPU-minutes.", "Of these, the runs added for the analysis of the band edges (methods run: r²SCAN+U) used 41 vCPU-minutes.", "A calculation may also rest on runs that weren't added for it."]}}